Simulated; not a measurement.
{"formula": "K3Ca2RuO6", "space_group": "C2/m", "property": "lattice thermal conductivity", "of": {"temperature_K": 600}, "method": {"name": "the phonons' Boltzmann equation with three-phonon, four-phonon and isotope scattering but none by spins, and wave-like tunnelling between branches, on forces from r²SCAN", "program": "The DFT code, phono3py 4.13 and FourPhonon 1.3, with our own scripts for the force constants", "known_error": "In our test of r²SCAN near 300 K on 7 crystals with such strongly damped phonons, it was typically a factor of 1.4 from the measured value, and mostly too low. None of those was a metal or a magnet, or held hydrogen."}, "notes": ["The crystal is taken as perfectly ordered, and any mixing of its elements on one kind of site, as in a solid solution, would usually lower the conductivity, and greatly if their masses differ widely.", "The conductivity is a mean over directions, for the perfect lattice as it is at 0 K, whether or not that survives to this temperature.", "The force constants were fitted to the forces in 58 randomly displaced supercells, with Born charges found by perturbation theory with PBEsol+U, on the crystal as relaxed in that, with a U of 3.5 eV on Ru.", "The forces are those of the antiferromagnetic state that was calculated, at 0 K. Heat that the spins carry is left out, and so is their scattering of phonons. That scattering would lower the lattice's part, above all where the spins are disordered. In our test at 300 K, MnF₂, MnO and MnTe, and NiO and Fe₂O₃ with a U, came out at 0.7 to 1.4 times their measured conductivities, but Cr₂O₃ at 3.4 times.", "The strongest bonds set the cubic forces' share, which says little of a loosely held atom.", "The carriers' medians are weighted by the heat that each mode carries, and that of the free path needn't be the product of the other two. These medians follow whichever modes still carry the heat, so more scattering can raise them.", "Branches are counted from the lowest at each wavevector.", "The phonons' mesh has 810 wavevectors, and a listed mode's share of the heat is that of all its equivalent wavevectors together. The modes nearest Γ also stand for the longer waves that the mesh misses, so their shares, and those of the lowest frequencies, depend on the mesh. The four-phonon rates are sampled at random, so the lifetime and share of a mode that is scattered mostly that way can be far off.", "Tunnelling between branches is in the conductivity, and is left out of the shares of the heat and of the medians.", "An element's sites are numbered in the order in which the structure lists them.", "The heat capacity and the diffusivity too are the vibrations' alone.", "Wavevectors q are in the reciprocal axes of the conventional cell.", "The remaining notes are on the crystal's structure and ground state.", "r²SCAN can choose the wrong magnetic order, or give one to a crystal that really has none."], "caution": "Some of these results are doubtful; see the notes after them.", "structure": {"cell": {"a": 5.783, "b": 10.006, "c": 6.364, "beta": 107.72}, "sites": [["K", "2a", 0, 0, 0], ["K", "4g", 0, 0.3317, 0], ["Ca", "4h", 0, 0.1666, 0.5], ["Ru", "2d", 0, 0.5, 0.5], ["O", "4i", 0.274, 0, 0.6848], ["O", "8j", 0.2059, 0.3558, 0.6843]], "relaxed_in": "r²SCAN", "starting_structure": "a calculated one from the Alexandria database"}, "values": {"conductivity_W_per_m_K": 2.7, "conductivity_by_axis_W_per_m_K": {"a": 3.1, "b": 2.8, "c": 2.5}, "principal_conductivities_W_per_m_K": [2.4, 2.8, 3.1], "isotopically_pure_conductivity_W_per_m_K": 2.7, "conductivity_in_100_nm_grains_W_per_m_K": 2.3, "conductivity_by_axis_within_one_100_nm_grain_W_per_m_K": {"a": 2.5, "b": 2.3, "c": 2.0}, "frequency_below_which_heat_is_carried_in_100_nm_grains_cm-1": {"50%": 83, "90%": 274}, "percent_of_heat_by_the_lowest_three_branches_in_100_nm_grains": 63, "lattice_thermal_diffusivity_mm2_per_s": 1.0, "isochoric_heat_capacity_MJ_per_m3_K": 2.7, "heat_carriers": {"median_free_path_nm": 13, "median_speed_km_per_s": 3.3, "median_lifetime_ps": 3.6, "percent_of_heat_capacity_that_carries_half_the_heat": 0.8}, "frequency_below_which_heat_is_carried_cm-1": {"50%": 69, "90%": 235}, "percent_of_heat_by_frequency_cm-1": {"0 to 50": 32, "50 to 100": 35, "100 to 150": 12, "150 to 200": 7, "200 to 250": 5, "250 to 300": 1, "300 to 350": 0, "350 to 400": 1, "400 to 450": 2, "over 450": 5}, "percent_of_heat_by_branch": {"1": 19, "2": 28, "3": 24, "4": 3, "5": 2, "6": 1, "7 to 36": 23}, "modes_that_carry_the_most_heat": [{"branch": 3, "at": "q = (1/9, 0, 0)", "equivalent_wavevectors": 2, "frequency_cm-1": 43, "speed_km_per_s": 6.4, "lifetime_ps": 20, "percent_of_heat": 3.7}, {"branch": 3, "at": "q = (0, 0, 1/9)", "equivalent_wavevectors": 2, "frequency_cm-1": 39, "speed_km_per_s": 6.4, "lifetime_ps": 19, "percent_of_heat": 3.2}, {"branch": 3, "at": "q = (0, 1/5, 0)", "equivalent_wavevectors": 2, "frequency_cm-1": 44, "speed_km_per_s": 6.5, "lifetime_ps": 13, "percent_of_heat": 2.8}, {"branch": 2, "at": "q = (0, 1/5, 1/9)", "equivalent_wavevectors": 4, "frequency_cm-1": 37, "speed_km_per_s": 4.0, "lifetime_ps": 20, "percent_of_heat": 2.6}, {"branch": 2, "at": "q = (1/9, 0, −1/9)", "equivalent_wavevectors": 2, "frequency_cm-1": 29, "speed_km_per_s": 4.0, "lifetime_ps": 33, "percent_of_heat": 2.3}, {"branch": 3, "at": "q = (1/9, 1/5, −1/9)", "equivalent_wavevectors": 4, "frequency_cm-1": 62, "speed_km_per_s": 5.9, "lifetime_ps": 8.2, "percent_of_heat": 2.2}, {"branch": 3, "at": "q = (1/9, 1/5, 0)", "equivalent_wavevectors": 4, "frequency_cm-1": 62, "speed_km_per_s": 6.1, "lifetime_ps": 6.4, "percent_of_heat": 1.9}, {"branch": 1, "at": "q = (1/9, 0, −1/9)", "equivalent_wavevectors": 2, "frequency_cm-1": 26, "speed_km_per_s": 3.5, "lifetime_ps": 32, "percent_of_heat": 1.8}], "heat_capacity_weighted_anharmonic_linewidth_percent_of_frequency": 4.1, "cubic_forces_at_classical_thermal_displacements_percent_of_harmonic": 25, "four_phonon_percent_of_heat_carrying_phonons_scattering": 15, "tunnelling_percent_of_conductivity": 16}, "ground_state": {"method": "r²SCAN", "program": "dft", "energy_above_hull_meV_per_atom": 0, "magnetic_order": "antiferromagnetic"}, "notes_on_the_results": {"notes": ["The direction of the lowest principal value lies 5° from the normal to a and b.", "The conductivity would be 21% higher without four-phonon scattering, and 1% higher in the relaxation-time approximation.", "Our own correction for the longest sound waves, which phono3py's mesh samples poorly, gives 11% of the conductivity.", "The grains' walls are taken to scatter every phonon. The conductivity in grains includes 0.43 W/(m K) of tunnelling, which was calculated again with the walls' scattering added to the modes' widths. The values by axis within one grain include tunnelling.", "Tunnelling isn't calculated again for the mean values without four-phonon scattering and with one isotope of each element, but is held at 0.43 W/(m K).", "By the fitted force constants, the lowest optical mode at Γ is 94 cm⁻¹, with 80% of its kinetic energy on K (66% on K1 and 14% on K2); and the lowest mode of the waves that double the cell, at q = (0, 0, 1/2), is 65 cm⁻¹, moving the atoms mostly along b, with 37% of its kinetic energy on Ru, 30% on O (20% on O2) and 29% on Ca. A mode can be low because its atoms are heavy, so these shares needn't show which atom is held most loosely.", "At 600 K its phonons are strongly damped. Heat then also shifts their frequencies, which is left out, and can change the value by a third or more.", "A separate calculation of its harmonic spectrum, by frozen waves, found no imaginary mode at its own wavevectors.", "The remaining notes are on the crystal's structure and ground state.", "Without a U, the gap in r²SCAN of a compound with moments on an open d shell can be several times too narrow.", "The ground state leaves out spin–orbit coupling, which is strong on Ru, and can change or remove the moments, and with them the order and any gap."]}, "run_times": {"this_property": ["Drawing of randomly displaced supercells: 2 s on 4 vCPUs (Intel Xeon).", "r²SCAN single point, 62 runs (spin-polarised): from 22 s (72 atoms, 2×2×2 k-mesh) to 3.6 min (120 atoms, 12 k-points) on 16 vCPUs (Intel Xeon), summing to 82 min.", "PBEsol+U single point (24 atoms, 30 k-points, spin-polarised): 35 s on 4 vCPUs (Intel Xeon).", "PBEsol+U single point (24 atoms, 120 k-points, spin-polarised): 20 s on 16 vCPUs (Intel Xeon).", "PBEsol+U relaxation (24 atoms, 30 k-points, spin-polarised, 5 steps): 13 s on 16 vCPUs (Intel Xeon).", "PBEsol+U single point with band energies, 3 runs (24 atoms, 120 k-points, spin-polarised): from 38 s (bands at 90 k-points) to 70 s (bands at 82 k-points) on 16 vCPUs (Intel Xeon), summing to 2.5 min.", "PBEsol+U DFPT permittivity and Born charges with their ground state (24 atoms, 48 k-points, further k-points of its own for the field's response, spin-polarised): 92 s on 16 vCPUs (Intel Xeon).", "phono3py and FourPhonon, phonon Boltzmann transport with three-phonon scattering and randomly sampled four-phonon processes, after a fit of force constants to given forces (12 atoms, 810 three-phonon q-points): 7.4 min on 16 vCPUs (AMD EPYC).", "Together these used 25 vCPU-hours."]}}